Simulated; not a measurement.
{"title": "On LaF₃(0001), one La atom takes 2 Me₂amd in exchange for the surface's halide", "sort": "ligand exchange", "process": "A model of a step in thermal atomic layer etching. Materials and reagents are varied systematically, so this pair needn't be a known or workable etch.", "surface": "LaF₃(0001). The reacting atom is one of the top La atoms, chosen for its low coordination. It starts with 9 F as neighbours, of which no F is terminal.", "notation": "Each energy is that of its equation's right side less the left, so it's negative where energy is released. What isn't in square brackets is a gas. Me₂amd is N,N'-dimethylacetamidinate.", "series": [{"series": "On fluorides and fluorinated surfaces, a metal atom takes 2 Me₂amd in exchange for the surface's halide", "what_changes": "the surface", "here": "LaF₃(0001)"}, {"series": "On LaF₃(0001), one La atom takes 2 of an anionic ligand in exchange for the surface's halide", "what_changes": "the ligand", "here": "Me₂amd"}, {"series": "On LaF₃(0001), one La atom takes one Me₂amd after another", "what_changes": "their number", "here": 2}], "method": {"slab": "The slab was cut from the crystal, at r²SCAN+rVV10's lattice, as a stoichiometric and nonpolar one whose ending the learned potential PET-MAD chose. Both its sides were relaxed in r²SCAN+rVV10 before its lowest atoms were held. For this record DFT relaxed all but the 24 held atoms of the slab's 108 (La₂₇F₈₁), in a periodic cell of 12.39 by 12.39 Å at 60° (1.33 nm²) that is 30 Å high.", "dft": "Plane-wave PAW DFT in our DFT code, with a cutoff of 570 eV (around which the plane waves fade out), the Γ point alone, Gaussian smearing of 0.02 eV and a dipole correction. Each gas is one molecule in a box, at the same cutoff. Structures were converged on r²SCAN+rVV10's own forces, to 0.03 eV/Å unless a doubt says otherwise, by our optimiser, in which a learned potential only chooses the next point. Each energy is then a single point with a search for lower electronic states, magnetic ones included. The values in HSE06-D3(BJ), rev-vdW-DF2, RPBE and ωB97M-V are such single points on r²SCAN+rVV10's structures, and not those methods' own minima or saddles. RPBE has no dispersion term, so can put a state that dispersion binds, as it does a large adsorbed molecule, far too high.", "search": "Each changed surface was searched with the potential PET-MAD-S 1.6, learned from r²SCAN without spin, with D3(BJ) added, in 144 to 480 relaxations from random starts, short hot dynamics, ligands placed anew and hops of anions. Only forms in which every ligand is whole and bonded to the reacting atom, and no other metal atom has moved by over 1.6 Å, were counted. Those counts include a deeper search, from new starts and with more moves of anions, for the surface with 2 Me₂amd on its La atom and 2 F fewer and the surface without its La atom and 3 F. The vacancy was also searched without the limit on moves, which gained 0.1 eV at most. Molecules' shapes and spins were searched with the learned potential OrbMol-v2. DFT relaxed the lowest one or few of each, and its own lowest is given. A lower form may exist.", "crystal": "The bulk crystal is LaF₃ in the space group P-3c1, relaxed in r²SCAN+rVV10, with a 4×4×3 mesh of k-points."}, "known_errors": ["This sort missed our check against the temperatures at which chlorosilanes and TiCl₄ begin to etch fluoride powders, which tests only an order. Over 17 cases, the energy of an atom's whole removal from one flat face in r²SCAN+rVV10 put 28 of 38 like pairs (74%) in the measured order, where the mark was 75% and chance gives 50%. Those cases rest on seven slabs, and no other ligand or sort of surface was tested.", "A search with twice the effort and another seed led DFT to a form of one of the changed surfaces over 0.1 eV lower in 11 of 46 repeated cases (by up to 1.33 eV). Those repeats were made without any deeper search. On halides, slabs with 1.5 to 2.1 times the atoms changed 12 cases' energies by 0.076 eV on average (2.1% of their mean size), and by at most 0.22. VASP, on the same structures and where it found the same total moments, changed 26 cases' energies by 0.035 eV on average (1.3% of their mean size), and by at most 0.18. A finer k-mesh changed 24 cases' energies by 0.007 eV on average (0.2% of their mean size), and by at most 0.08.", "With two or more ligands on the atom, one search alone can miss a far lower form. ", "Molecules and crystals passed our check of the changes between like cases, against measured or tabulated enthalpies, which include the vibrations that these energies lack. r²SCAN+rVV10's mean errors, with their shares of the enthalpies' mean size, were 0.17 eV (5%) for 19 sublimations of halides, 0.10 eV (9%) for 13 gaseous dimers and adducts, 0.31 eV (33%) for 9 gas reactions that each exchange two to four F for Cl (half of it from InF₃ alone) and 0.33 eV (35%) for 4 reactions that form gaseous acetylacetonates. In the first two groups its values mostly lie above the enthalpies. On r²SCAN+rVV10's structures the four shares were 4, 8, 50 and 52% in HSE06-D3(BJ); 11, 10, 39 and 46% in rev-vdW-DF2; 43, 42, 41 and 53% in RPBE; 4, 5, 35 and 24% in ωB97M-V.", "Energies are electronic ones, extrapolated to no smearing, with no zero-point, thermal or entropy terms and no spin–orbit coupling. They hold for this slab and coverage, and the slab's size wasn't varied for this case.", "These are differences between minima. No barrier was calculated, nor any decomposition of the ligands, and each gas is the one written molecule, though some would condense or form larger ones."], "values": [{"quantity": "energy to take up the last ligand from its acid", "definition": "[the surface with 1 Me₂amd on its La atom and 1 F fewer] + H(Me₂amd) → [the surface with 2 Me₂amd on its La atom and 2 F fewer] + HF", "eV": {"r²SCAN+rVV10": 0.83, "HSE06-D3(BJ)": 0.64, "rev-vdW-DF2": 0.84, "RPBE": 1.79, "ωB97M-V": 0.76}, "agreement": "The 4 methods with dispersion agree on the sign, and span 0.20 eV, or 24% of r²SCAN+rVV10's value. RPBE, without dispersion, has the same sign as r²SCAN+rVV10."}, {"quantity": "energy for the atom to leave with its ligands", "definition": "[the surface with 2 Me₂amd on its La atom and 2 F fewer] → [the surface without its La atom and 3 F] + LaF(Me₂amd)₂", "eV": {"r²SCAN+rVV10": 5.58, "HSE06-D3(BJ)": 5.33, "rev-vdW-DF2": 4.59, "RPBE": 0.86, "ωB97M-V": 5.82}, "agreement": "The 4 methods with dispersion agree on the sign, and span 1.23 eV, or 22% of r²SCAN+rVV10's value. RPBE, without dispersion, has the same sign as r²SCAN+rVV10."}, {"quantity": "energy for the atom to leave as its plain halide", "definition": "[the starting surface] → [the surface without its La atom and 3 F] + LaF₃", "eV": {"r²SCAN+rVV10": 6.3, "HSE06-D3(BJ)": 5.88, "rev-vdW-DF2": 5.32, "RPBE": 3.04, "ωB97M-V": 6.5}, "agreement": "The 4 methods with dispersion agree on the sign, and span 1.18 eV, or 19% of r²SCAN+rVV10's value. RPBE, without dispersion, has the same sign as r²SCAN+rVV10."}, {"quantity": "energy of the whole removal from this site", "definition": "[the starting surface] + 2 H(Me₂amd) → [the surface without its La atom and 3 F] + LaF(Me₂amd)₂ + 2 HF", "eV": {"r²SCAN+rVV10": 7.32, "HSE06-D3(BJ)": 6.7, "rev-vdW-DF2": 6.36, "RPBE": 4.41, "ωB97M-V": 7.43}, "agreement": "The 4 methods with dispersion agree on the sign, and span 1.07 eV, or 15% of r²SCAN+rVV10's value. RPBE, without dispersion, has the same sign as r²SCAN+rVV10."}, {"quantity": "energy of the whole removal from the bulk crystal", "definition": "[one La atom's share of the bulk crystal] + 2 H(Me₂amd) → LaF(Me₂amd)₂ + 2 HF", "eV": {"r²SCAN+rVV10": 5.59, "HSE06-D3(BJ)": 5.23, "rev-vdW-DF2": 4.97, "RPBE": 3.75, "ωB97M-V": 5.66}, "agreement": "The 4 methods with dispersion agree on the sign, and span 0.69 eV, or 12% of r²SCAN+rVV10's value. RPBE, without dispersion, has the same sign as r²SCAN+rVV10."}], "notes": ["In the search for the surface with 2 Me₂amd on its La atom and 2 F fewer, the learned potential met a form 0.13 eV below its own lowest, in which a ligand was no longer bonded to the reacting atom, and which DFT didn't calculate. That form was passed over, so the state may be metastable."], "states": {"about": "All of these are r²SCAN+rVV10's, unless a key names another method. An atom's number is its place in the cell, and a bonded neighbour is any atom within about 1.3 times the sum of the covalent radii. A slab's gap and edges are those of the whole thin slab at its k-points, surface states and underside included, so they aren't the material's own. Where a molecule has no bound empty level, its LUMO is a state of its box. The dipole is the whole cell's, and is positive where its positive end is on top. Numbers differ from state to state. Positions are those of the reacting atom, its ligands and their bonded neighbours, or of the atoms around a vacancy, with the vacuum along +z.", "each": [{"state": "the starting surface", "formula": "La₂₇F₈₁", "bonded_neighbours_Å": {"La27": "9 F at 2.37 to 2.97"}, "bonds_that_tie_it_to_the_surface_Å": {"La27": [2.37, 2.41, 2.42, 2.43, 2.48, 2.49, 2.51, 2.59, 2.97]}, "bader_charges_e": {"La27": 2.39}, "gap_eV": {"r²SCAN+rVV10": 6.93, "HSE06-D3(BJ)": 9.03}, "band_edges_from_the_vacuum_eV": {"r²SCAN+rVV10": {"highest_filled": -8.97, "lowest_empty": -2.04}, "HSE06-D3(BJ)": {"highest_filled": -10.04, "lowest_empty": -1.01}}, "dipole_e_Å": 0.01, "positions_Å": "La27 4.07 2.27 14.47; F65 6.55 1.16 13.26; F75 4.26 2.13 12.07; F83 3.93 4.47 13.26; F84 1.91 1.52 13.26; F85 4.13 0.00 13.67; F86 2.06 3.58 15.10; F87 6.19 3.58 14.66; F98 5.65 0.96 15.67; F99 2.54 0.83 15.67"}, {"state": "the surface with 1 Me₂amd on its La atom and 1 F fewer", "formula": "La₂₇C₄H₉N₂F₈₀", "other_starts_relaxed_by_dft_lie_higher_by_eV": [0.0, 0.0, 0.0], "bonded_neighbours_Å": {"La27": "8 F at 2.41 to 2.84, N112 2.65"}, "bonds_that_tie_it_to_the_surface_Å": {"La27": [2.41, 2.42, 2.46, 2.47, 2.51, 2.54, 2.6, 2.84]}, "ligands'_bonds_to_metal_atoms_Å": ["Me₂amd: N108–La7 2.48, N112–La27 2.65"], "rise_from_its_starting_place_Å": 0.06, "bader_charges_e": {"La27": 2.36, "N108": -1.31, "N112": -1.28, "sum over the ligands": -0.66}, "gap_eV": {"r²SCAN+rVV10": 3.7, "HSE06-D3(BJ)": 5.01}, "dipole_e_Å": 0.47}, {"state": "the surface with 2 Me₂amd on its La atom and 2 F fewer", "formula": "La₂₇C₈H₁₈N₄F₇₉", "other_starts_relaxed_by_dft_lie_higher_by_eV": [0.0, 0.0, 0.14], "bonded_neighbours_Å": {"La27": "8 F at 2.40 to 3.01, N122 2.60, N111 2.81, C123 3.17"}, "bonds_that_tie_it_to_the_surface_Å": {"La27": [2.4, 2.45, 2.47, 2.49, 2.57, 2.65, 2.8, 3.01]}, "ligands'_bonds_to_metal_atoms_Å": ["Me₂amd: N107–La7 2.52, N111–La19 2.88, N111–La27 2.81", "Me₂amd: N122–La27 2.60, N126–La14 2.47"], "rise_from_its_starting_place_Å": 0.17, "bader_charges_e": {"La27": 2.34, "N107": -1.29, "N111": -1.26, "N122": -1.28, "N126": -1.3, "sum over the ligands": -1.34}, "gap_eV": {"r²SCAN+rVV10": 3.46, "HSE06-D3(BJ)": 4.5}, "band_edges_from_the_vacuum_eV": {"r²SCAN+rVV10": {"highest_filled": -4.62, "lowest_empty": -1.16}, "HSE06-D3(BJ)": {"highest_filled": -5.12, "lowest_empty": -0.62}}, "dipole_e_Å": 0.68, "positions_Å": "La7 6.29 -1.31 14.57; La14 2.13 -1.22 14.50; La19 8.38 2.38 14.56; La27 4.22 2.34 14.64; F65 6.46 1.07 13.54; F75 4.21 1.90 12.21; F83 3.87 4.43 13.18; F84 2.01 1.27 13.65; F85 4.21 -0.05 14.43; F86 2.07 3.53 15.01; F87 6.25 3.66 14.24; F97 4.23 5.20 15.60; N107 6.12 -0.22 16.83; C108 6.14 -1.36 17.74; C109 6.23 0.98 17.34; C110 6.31 1.17 18.84; N111 6.29 2.06 16.52; C112 6.50 3.34 17.22; H113 6.25 -2.29 17.16; H114 6.98 -1.34 18.44; H115 5.21 -1.47 18.30; H116 5.80 2.08 19.16; H117 7.36 1.27 19.14; H118 5.88 0.33 19.37; H119 7.41 3.35 17.83; H120 6.63 4.13 16.49; H121 5.67 3.64 17.86; N122 2.98 1.63 16.80; C123 3.10 2.87 17.55; C124 2.55 0.57 17.49; C125 2.35 0.70 18.99; N126 2.31 -0.57 16.88; C127 1.95 -1.74 17.67; H128 3.59 3.64 16.96; H129 2.12 3.30 17.83; H130 3.68 2.77 18.47; H131 3.30 0.91 19.48; H132 1.92 -0.19 19.43; H133 1.69 1.55 19.21; H134 0.99 -1.63 18.19; H135 1.84 -2.61 17.02; H136 2.71 -2.01 18.41"}, {"state": "H(Me₂amd)", "formula": "C₄H₁₀N₂", "other_starts_relaxed_by_dft_lie_higher_by_eV": [0.05], "bonded_neighbours_Å": {"H1": "N2 1.00"}, "bader_charges_e": {"H1": 0.39, "N6": -1.24}}, {"state": "HF", "formula": "HF", "bonded_neighbours_Å": {"H1": "F2 0.92"}, "bader_charges_e": {"H1": 0.72, "F2": -0.72}}, {"state": "the surface without its La atom and 3 F", "formula": "La₂₆F₇₈", "other_starts_relaxed_by_dft_lie_higher_by_eV": [0.05, 0.15], "bonded_neighbours_Å": {"F82": "La15 2.37, La26 2.47, La14 2.67", "F73": "La25 2.37, La26 2.58, La24 2.66", "F81": "La5 2.45, La24 2.46, La22 2.61", "F94": "La7 2.43, La19 2.55, La25 2.61", "F84": "La19 2.33, La22 2.37", "F83": "La7 2.31, La14 2.42", "F95": "La14 2.32, La15 2.37", "La15": "8 F at 2.37 to 2.96"}, "gap_eV": {"r²SCAN+rVV10": 6.39, "HSE06-D3(BJ)": 8.53}, "dipole_e_Å": 0.2, "positions_Å": "La15 0.14 2.26 14.46; F73 4.30 2.24 11.92; F81 4.04 4.77 13.41; F82 2.01 1.29 13.35; F83 4.10 -0.75 15.29; F84 -5.83 3.83 15.07; F94 6.53 1.07 13.49; F95 1.17 0.60 15.81"}, {"state": "LaF(Me₂amd)₂", "formula": "LaC₈H₁₈N₄F", "bonded_neighbours_Å": {"La1": "F2 2.13, N3 2.49, N22 2.50, N7 2.50, N18 2.50, C5 2.93, C20 2.93"}, "bader_charges_e": {"La1": 2.18, "F2": -0.77, "N3": -1.31, "N7": -1.31, "N18": -1.31, "N22": -1.31}, "homo_lumo_gap_eV": {"r²SCAN+rVV10": 3.83, "HSE06-D3(BJ)": 4.36}, "positions_Å": "La1 10.72 9.41 9.80; F2 12.67 9.08 9.02; N3 9.06 10.53 8.31; C4 8.60 11.79 7.79; C5 8.33 9.43 8.10; C6 7.04 9.49 7.32; N7 8.81 8.30 8.63; C8 8.08 7.06 8.51; H9 8.58 11.82 6.69; H10 7.60 12.07 8.13; H11 9.28 12.58 8.11; H12 6.30 10.06 7.88; H13 6.63 8.50 7.12; H14 7.20 10.01 6.38; H15 8.61 6.28 9.06; H16 7.06 7.11 8.93; H17 7.99 6.71 7.48; N18 10.21 8.47 12.05; C19 9.82 7.27 12.76; C20 10.22 9.65 12.67; C21 9.88 9.82 14.13; N22 10.54 10.70 11.92; C23 10.57 12.02 12.51; H24 10.51 7.01 13.57; H25 8.81 7.32 13.17; H26 9.84 6.43 12.06; H27 8.98 10.44 14.23; H28 10.68 10.35 14.64; H29 9.70 8.87 14.63; H30 10.82 12.75 11.74; H31 9.61 12.32 12.94; H32 11.32 12.12 13.30"}, {"state": "LaF₃", "formula": "LaF₃", "bonded_neighbours_Å": {"La1": "F2 2.10, F3 2.10, F4 2.10"}, "bader_charges_e": {"La1": 2.24, "F4": -0.75}}]}, "run_times": ["r²SCAN+rVV10 relaxation in our DFT code, with the learned potential PET-MAD choosing the steps, 15 runs (104 to 136 atoms): 36 to 379 s each on 16 vCPUs (AMD EPYC, Intel Xeon).", "r²SCAN+rVV10 single point in our DFT code, with a search for lower electronic states, 15 runs (104 to 136 atoms): 54 to 483 s each on 16 vCPUs (AMD EPYC, Intel Xeon).", "search for low forms with the learned potential PET-MAD and D3(BJ), 7 runs (104 to 136 atoms): 1,502 to 3,701 s each on 16 vCPUs (AMD EPYC, Intel Xeon).", "search for low forms with the learned potential PET-MAD and D3(BJ) (108 atoms): 1,878 s on 32 vCPUs (AMD EPYC).", "rev-vdW-DF2 single point in our DFT code, with a search for lower electronic states, 5 runs (104 to 136 atoms): 42 to 89 s each on 16 vCPUs (AMD EPYC).", "RPBE single point in our DFT code, with a search for lower electronic states, 5 runs (104 to 136 atoms): 34 to 74 s each on 16 vCPUs (AMD EPYC).", "HSE06-D3(BJ) single point in our DFT code, with a search for lower electronic states, 2 runs (104 to 108 atoms): 15 to 16 s each on one H100.", "ωB97M-V single point in our DFT code, with a search for lower electronic states, 3 runs (104 to 108 atoms): 33 to 36 s each on one H200.", "HSE06-D3(BJ) single point in our DFT code, with a search for lower electronic states, 2 runs (122 to 136 atoms): 326 to 1,117 s each on 16 vCPUs (AMD EPYC, Intel Xeon).", "ωB97M-V single point in our DFT code, with a search for lower electronic states, 2 runs (122 to 136 atoms): 1,485 to 1,584 s each on 16 vCPUs (Intel Xeon).", "search for a molecule's low forms with the learned potential OrbMol-v2, 4 runs (2 to 32 atoms): 16 to 241 s each on 8 vCPUs (AMD EPYC).", "r²SCAN+rVV10 relaxation of a molecule in our DFT code, with the learned potential OrbMol-v2 choosing the steps, 5 runs (2 to 32 atoms): 12 to 77 s each on 16 vCPUs (AMD EPYC).", "r²SCAN+rVV10 single point of a molecule in our DFT code, with a search for lower electronic states, 4 runs (2 to 16 atoms): 30 to 47 s each on 8 vCPUs (AMD EPYC).", "rev-vdW-DF2 single point of a molecule in our DFT code, with a search for lower electronic states, 3 runs (2 to 16 atoms): 18 to 47 s each on 8 vCPUs (AMD EPYC).", "RPBE single point of a molecule in our DFT code, with a search for lower electronic states, 3 runs (2 to 16 atoms): 9 to 29 s each on 8 vCPUs (AMD EPYC).", "HSE06-D3(BJ) single point of a molecule in our DFT code, with a search for lower electronic states, 2 runs (16 to 32 atoms): 27 to 208 s each on 16 vCPUs (AMD EPYC, Intel Xeon).", "ωB97M-V single point of a molecule in our DFT code, with a search for lower electronic states (16 atoms): 129 s on 16 vCPUs (AMD EPYC).", "HSE06-D3(BJ) single point of a molecule in our DFT code, with a search for lower electronic states, 2 runs (2 to 4 atoms): 19 to 27 s each on 8 vCPUs (AMD EPYC).", "ωB97M-V single point of a molecule in our DFT code, with a search for lower electronic states, 2 runs (2 to 4 atoms): 66 to 84 s each on 8 vCPUs (AMD EPYC).", "r²SCAN+rVV10 single point of a molecule in our DFT code, with a search for lower electronic states (32 atoms): 122 s on 16 vCPUs (Intel Xeon).", "rev-vdW-DF2 single point of a molecule in our DFT code, with a search for lower electronic states (32 atoms): 40 s on 16 vCPUs (AMD EPYC).", "RPBE single point of a molecule in our DFT code, with a search for lower electronic states (32 atoms): 51 s on 16 vCPUs (Intel Xeon).", "a run of our DFT code that needed more memory (32 atoms): 213 s on 16 vCPUs (Intel Xeon).", "ωB97M-V single point of a molecule in our DFT code, with a search for lower electronic states (32 atoms): 223 s on 32 vCPUs (Intel Xeon).", "HSE06-D3(BJ) single point in our DFT code, with a search for lower electronic states (104 atoms): 16 s on one H200.", "r²SCAN+rVV10 single point of the bulk crystal in our DFT code, with a search for lower electronic states (24 atoms): 11 s on 16 vCPUs (AMD EPYC).", "rev-vdW-DF2 single point of the bulk crystal in our DFT code, with a search for lower electronic states (24 atoms): 9 s on 16 vCPUs (AMD EPYC).", "RPBE single point of the bulk crystal in our DFT code, with a search for lower electronic states (24 atoms): 9 s on 16 vCPUs (AMD EPYC).", "HSE06-D3(BJ) single point of the bulk crystal in our DFT code, with a search for lower electronic states (24 atoms): 364 s on 16 vCPUs (AMD EPYC).", "ωB97M-V single point of the bulk crystal in our DFT code, with a search for lower electronic states (24 atoms): 36 s on one H200."]}